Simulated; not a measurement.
{"formula": "AgVO(AsO4)", "space_group": "C2/c", "property": "Bader charges", "method": {"name": "r²SCAN+U (U = 1 eV on V), with Bader's analysis of the density", "program": "our DFT code", "known_error": "In our tests on over 100 crystals, our DFT code's and VASP's mean charges of an element differed by 0.01 e in the median, and by about 0.3 e at most, in perchlorates, where our DFT code's match a calculation with all the electrons."}, "notes": ["Sites are numbered by element in the order of the structure's list, and are given only where an element's atoms differ by 0.05 e or more.", "A Bader charge is not an oxidation state: in a salt it's usually smaller, and in an alloy it also counts how the atoms share the space.", "Our own script averages the atoms' charges, and gives any maximum of the density on a bond between two like atoms of a non-metal or metalloid to those atoms.", "The remaining notes are on the crystal's structure and ground state.", "r²SCAN+U can choose the wrong magnetic order, or give one to a crystal that really has none.", "A U can give moments to a compound with one d electron that really has none, as it does the metal SrVO₃, and VO₂, whose ions really pair."], "caution": "The crystal's structure or ground state is in some doubt; see the notes after the results.", "structure": {"cell": {"a": 6.691, "b": 8.902, "c": 7.015, "beta": 113.73}, "sites": [["Ag", "4e", 0, 0.3289, 0.25], ["V", "4a", 0, 0, 0], ["As", "4e", 0, 0.6864, 0.25], ["O", "4e", 0, 0.0547, 0.25], ["O", "8f", 0.1081, 0.2047, 0.6161], ["O", "8f", 0.1913, 0.4282, 0.9176]], "relaxed_in": "r²SCAN+U (U = 1 eV on V)", "starting_structure": "a calculated one from the Alexandria database"}, "values": {"mean_charges_e": {"Ag": 0.76, "V": 2.26, "As": 2.84, "O": -1.17}, "charges_of_unlike_sites_e": {"O1": -1.04, "O2": -1.19, "O3": -1.22}, "mean_basin_volumes_Å3": {"Ag": 17.2, "V": 7.0, "As": 7.5, "O": 12.8}}, "ground_state": {"method": "r²SCAN+U", "program": "our DFT code", "energy_above_hull_meV_per_atom": 14, "magnetic_order": "antiferromagnetic", "kind_of_order_is_decided_in_this_method": false}, "notes_on_the_results": {"notes": ["The remaining notes are on the crystal's structure and ground state.", "The crystal lies 14 meV per atom above another structure of this formula, one built by analogy with a form of NaVAsO₅, in space group P2_1/c.", "The magnetic order is undecided, since the lowest states are too close to rank with confidence."]}, "run_times": {"this_property": ["Our DFT code, r²SCAN+U single point with Bader charges (32 atoms, 120 k-points, spin-polarised): 51 s on 16 vCPUs (AMD EPYC)."]}}